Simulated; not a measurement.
{"formula": "Ag2MnCr2S6", "space_group": "C2/m", "property": "phonon spectrum", "method": {"name": "harmonic phonons by finite displacements in r²SCAN", "program": "The DFT code for the forces and phonopy 4.13 for the interpolation, with our own scripts for the force constants and sums", "known_error": "In our tests of r²SCAN on magnetic insulators, mostly with a U, the highest optical frequency at Γ, without any longitudinal shift, was typically 1% from the measured one and at worst 35% (17 crystals), and the entropy, which lacks the spins' part, up to 22% too low (4)."}, "notes": ["The force constants are from frozen waves at 6 distinct wavevectors, on a superlattice that is at least 12 Å across.", "The LO–TO splitting is from Born charges and ε∞ found by perturbation theory with PBEsol+U, on the crystal as relaxed in PBEsol+U, with a U of 2.8 eV on Cr and 3.9 eV on Mn, so the longitudinal modes and the highest frequency are less sure than the rest.", "The optical frequencies at Γ are without the shift of the longitudinal modes.", "The sums over the modes are given whether or not the crystal survives to each temperature, and leave out anharmonicity, thermal expansion and the spins' part.", "An instability between the calculated wavevectors could be missed, as could a weak one to a uniform strain.", "The Debye temperature is that of a Debye spectrum with the same mean frequency, and can lie far from the usual one, which rests on the sound waves.", "Wavevectors q are in the reciprocal axes of the conventional cell. After ≡ comes the shortest equivalent one.", "The remaining notes are on the crystal's structure and ground state.", "A non-collinear magnetic order, of which none was calculated, may be lower.", "r²SCAN can choose the wrong magnetic order, or give one to a crystal that really has none."], "caution": "Some of these results are doubtful; see the notes after them.", "structure": {"cell": {"a": 6.039, "b": 10.418, "c": 7.238, "beta": 98.15}, "sites": [["Ag", "4g", 0, 0.1524, 0], ["Mn", "2c", 0, 0, 0.5], ["Cr", "4h", 0, 0.3385, 0.5], ["S", "4i", 0.356, 0, 0.6825], ["S", "8j", 0.1337, 0.165, 0.3228]], "relaxed_in": "r²SCAN", "starting_structure": "a calculated one from the Alexandria database"}, "values": {"has_imaginary_modes": null, "highest_frequency_cm-1": 401, "optical_frequencies_at_gamma_cm-1": [24, 45, 46, 49, 121, 154, 161, 170, 219, 222, 231, 238, 244, 249, 270, 282, 287, 290, 295, 296, 307, 316, 319, 320, 323, 337, 351, 373, 375, 398], "highest_longitudinal_frequency_at_gamma_cm-1": 401, "frequencies_at_zone_boundary_cm-1": {"q = (0, 0, 1/2)": [6, 6, 29, 39, 40, 41, 120, 121, 134, 153, 165, 222, 224, 225, 235, 246, 251, 269, 273, 286, 288, 294, 294, 300, 317, 320, 323, 325, 336, 359, 365, 391, 395], "q = (1, 0, 0) ≡ (0, 1, 0)": [20, 36, 37, 48, 61, 75, 119, 135, 136, 154, 175, 179, 184, 198, 245, 255, 260, 264, 277, 285, 286, 300, 302, 304, 320, 323, 333, 341, 342, 360, 375, 378, 384], "q = (1/2, 1/2, 0)": [28, 32, 38, 47, 75, 91, 126, 127, 148, 155, 158, 176, 186, 193, 248, 253, 260, 263, 268, 288, 294, 297, 305, 309, 316, 318, 326, 334, 351, 369, 376, 377, 382], "q = (1/2, 1/2, 1/2)": [28, 29, 39, 46, 89, 104, 121, 127, 138, 140, 158, 168, 189, 207, 246, 259, 262, 262, 266, 284, 296, 298, 305, 311, 316, 320, 326, 338, 347, 356, 369, 385, 385], "q = (1, 0, 1/2) ≡ (0, 1, 1/2)": [31, 36, 40, 46, 110, 121, 124, 125, 130, 153, 156, 163, 183, 183, 249, 253, 260, 269, 278, 282, 284, 300, 300, 308, 314, 322, 332, 341, 341, 365, 374, 374, 387]}, "dispersion_cm-1": {"(ζ, 0, 0)": {"ζ = 0": [0, 0, 0, 24, 45, 46, 49, 121, 155, 161, 170, 219, 222, 231, 238, 244, 249, 270, 282, 287, 290, 295, 298, 307, 315, 319, 323, 327, 345, 351, 373, 375, 399], "ζ = 1/2*": [28, 30, 39, 47, 72, 108, 112, 127, 145, 152, 164, 176, 178, 224, 231, 246, 254, 263, 277, 288, 299, 302, 305, 308, 313, 315, 318, 336, 354, 370, 372, 378, 386], "ζ = 1": [20, 36, 37, 48, 61, 75, 119, 135, 136, 154, 175, 179, 184, 198, 245, 255, 260, 264, 277, 285, 286, 300, 302, 304, 320, 323, 333, 341, 342, 360, 375, 378, 384]}, "(0, ζ, 0)": {"ζ = 0": [0, 0, 0, 24, 45, 46, 49, 121, 155, 161, 170, 219, 222, 231, 238, 244, 249, 270, 282, 287, 290, 295, 296, 307, 316, 320, 323, 335, 337, 352, 373, 375, 398], "ζ = 1/2*": [18, 22, 34, 36, 46, 72, 102, 108, 140, 169, 178, 179, 197, 221, 247, 251, 252, 269, 278, 292, 293, 297, 301, 312, 314, 320, 326, 336, 341, 354, 375, 376, 390], "ζ = 1": [20, 36, 37, 48, 61, 75, 119, 135, 136, 154, 175, 179, 184, 198, 245, 255, 260, 264, 277, 285, 286, 300, 302, 304, 320, 323, 333, 341, 342, 360, 375, 378, 384]}, "(0, 0, ζ)": {"ζ = 0": [0, 0, 0, 24, 45, 46, 49, 121, 155, 161, 170, 219, 222, 231, 238, 244, 249, 270, 282, 287, 290, 295, 296, 307, 315, 319, 320, 323, 337, 351, 373, 375, 400], "ζ = 1/4*": [5, 6, 26, 42, 44, 45, 70, 121, 154, 159, 165, 220, 223, 229, 236, 245, 250, 269, 278, 286, 289, 293, 296, 303, 317, 320, 322, 323, 336, 354, 370, 382, 399], "ζ = 1/2": [6, 6, 29, 39, 40, 41, 120, 121, 134, 153, 165, 222, 224, 225, 235, 246, 251, 269, 273, 286, 288, 294, 294, 300, 317, 320, 323, 325, 336, 359, 365, 391, 395]}}, "density_of_states": {"bin_width_cm-1": 20, "percent_of_modes": [0, 9, 4, 2, 2, 4, 4, 5, 6, 3, 2, 2, 9, 5, 9, 11, 8, 4, 6, 5]}, "mean_frequency_cm-1": 227, "mean_frequency_by_element_cm-1": {"Ag": 78, "Mn": 237, "Cr": 239, "S": 271}, "debye_temperature_of_the_mean_frequency_K": 436, "widest_gap_cm-1": 0, "zero_point_energy_meV_per_atom": 42.2, "vibrational_free_energy_meV_per_atom": {"50 K": 41, "100 K": 38, "200 K": 21, "298 K": -5, "600 K": -125, "1000 K": -342}, "vibrational_entropy_J_per_K_mol_atoms": {"50 K": 4.3, "100 K": 10.1, "200 K": 21.0, "298 K": 29.4, "600 K": 45.7, "1000 K": 58.2}, "isochoric_heat_capacity_J_per_K_mol_atoms": {"50 K": 5.5, "100 K": 11.8, "200 K": 19.5, "298 K": 22.2, "600 K": 24.2, "1000 K": 24.7}, "isochoric_specific_heat_at_298_K_J_per_g_K": 0.43, "mean_on_site_force_constant_N_per_m": {"Ag": 78, "Mn": 212, "Cr": 200, "S": 152}, "rms_displacement_along_one_axis_at_298_K_Å": null, "rms_displacement_along_one_axis_at_0_K_Å": null, "rms_displacement_by_axis_at_298_K_Å": null}, "ground_state": {"method": "r²SCAN", "program": "dft", "energy_above_hull_meV_per_atom": 35, "magnetic_order": "antiferromagnetic"}, "notes_on_the_results": {"notes": ["No mode is imaginary at the wavevectors that were calculated. Between them the interpolation dips to 4i cm⁻¹ in a few modes, which is probably its own error. Calculated directly at q = (0, 1/4, 0), where it gave 4i, the lowest mode is 7 cm⁻¹.", "The mode of 6 cm⁻¹ at q = (0, 0, 1/2) is within the calculation's noise of zero, and so might be imaginary.", "The zone's boundary is listed only where a wave doubles the cell. The softest mode there has 51% of its kinetic energy on S, 28% on Cr and 16% on Mn, and moves the atoms mostly along b.", "The spectrum has no gap wider than 6 cm⁻¹.", "The displacements are unsettled and may be far off, and the sums at 50 to 200 K are less sure than the rest, since they rest on the longest waves, which the interpolation makes too soft.", "The forces are those of its calculated antiferromagnetic order at 0 K.", "The dispersion's lines are in the reciprocal axes of the conventional cell, and run from Γ up to the wave that doubles the primitive cell. A point with * is interpolated, which is least sure for the lowest branches, and can make a real mode imaginary. At ζ = 0 the longitudinal modes have their shift for that direction. Here the interpolation may well make the lowest modes too soft.", "The remaining notes are on the crystal's structure and ground state.", "Without a U, the gap in r²SCAN of a compound with moments on an open d shell can be several times too narrow."]}, "run_times": {"this_property": ["r²SCAN single point, 91 runs (spin-polarised): from 47 s (22 atoms, 120 k-points) to 4.1 min (44 atoms, 60 k-points) on 16 vCPUs, summing to 3.7 h.", "r²SCAN single point, 10 runs (176 atoms, 21 k-points, spin-polarised): 15 to 33 min each on 32 vCPUs, summing to 3.1 h.", "PBEsol+U single point, 12 runs (22 atoms, spin-polarised): from 10 s (12 k-points, light settings) to 48 s (32 k-points) on 4 vCPUs (AMD EPYC), summing to 5.7 min.", "PBEsol+U single point, 2 runs (22 atoms, spin-polarised): 24 s (108 k-points) and 26 s (96 k-points) on 16 vCPUs (AMD EPYC).", "PBEsol+U search for the lowest filling of the orbitals, 2 runs (22 atoms, 9 k-points, spin-polarised, light settings): 11 to 17 s each on 4 vCPUs (AMD EPYC).", "PBEsol+U relaxation (22 atoms, 42 k-points, spin-polarised, 6 steps): 26 s on 16 vCPUs (AMD EPYC).", "PBEsol+U single point with band energies, 4 runs (22 atoms, 108 k-points, spin-polarised): from 22 s (bands at 15 k-points) to 53 s (bands at 97 k-points) on 16 vCPUs (AMD EPYC), summing to 2.0 min.", "PBEsol+U DFPT permittivity and Born charges with their ground state (22 atoms, 108 k-points, further k-points of its own for the field's response, spin-polarised): 3.5 min on 16 vCPUs (AMD EPYC).", "phonopy, phonon spectrum and thermal properties from given force constants (11 atoms): 6 s on 4 vCPUs (Intel Xeon).", "phonopy, phonon density of states from given force constants (11 atoms): 4 s on 4 vCPUs (Intel Xeon).", "phonopy, phonon dispersion from given force constants (11 atoms): 2 s on 4 vCPUs (Intel Xeon).", "Together these used 162 vCPU-hours."]}}